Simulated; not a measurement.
{"formula": "Ba12SrCa6", "space_group": "R-3", "property": "magnetic moments under pressure", "method": {"name": "r²SCAN, from cells of slightly less and more volume with the shape and atoms relaxed, at 0 K", "program": "dft", "known_error": "In our tests of r²SCAN on three strongly magnetic metals, the net moment's fall with pressure was within 12% of the measured one in two of them, but three times too small in YFe₂, and in 29 crystals whose d ln m/d ln V was 1 or more, another meta-GGA found no magnetic order in half, and typically differed by a factor of two in the rest."}, "caution": "Some of these results are doubtful; see the notes after them.", "structure": {"cell": {"a": 18.972, "c": 10.66}, "sites": [["Ba", "18f", 0.014, 0.1428, 0.6611], ["Ba", "18f", 0.0679, 0.5597, 0.6727], ["Sr", "3a", 0, 0, 0], ["Ca", "18f", 0.0365, 0.2863, 0.3264]], "relaxed_in": "r²SCAN", "starting_structure": "a calculated one from the Alexandria database"}, "values": {"log_moment_slope_with_log_volume": -0.14, "hydrostatic_bulk_modulus_GPa": 10.1}, "ground_state": {"method": "r²SCAN", "program": "dft", "energy_above_hull_meV_per_atom": 26, "magnetic_order": "antiferromagnetic"}, "notes_on_the_results": {"notes": ["With 2% less and more volume (steps of 0.02 in ln V), and the shape and atoms relaxed, in the same magnetic order, the pressure changes by +0.21 and −0.20 GPa, which is a bulk modulus of 10.1 GPa. Each 1% of volume changes a by 0.33% and c by 0.34%.", "The integral of the spin density's size, which is 0.64 μB per atom, changes by +0.19% when squeezed and by −0.38% when stretched, so d ln m/d ln V is −0.14.", "Its elastic constants didn't settle whether the structure is mechanically stable, and these results are for it with its symmetry kept.", "The remaining notes are on the crystal's structure and ground state.", "Only some starts reach its moments, and DFT often gives such a metal moments that the real one lacks, so this one's may not be real."]}, "run_times": {"this_property": ["r²SCAN relaxation in a fixed cell, 5 runs (38 atoms, 54 k-points, spin-polarised): from 2.2 min (1 step) to 8.9 min (2 steps) on 16 vCPUs, summing to 25 min."]}}